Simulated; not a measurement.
{"formula": "CaLa2Mg9", "space_group": "R-3m", "property": "Bader charges", "method": {"name": "r²SCAN, with Bader's analysis of the density", "program": "our DFT code", "known_error": "In our tests on over 100 crystals, our DFT code's and VASP's mean charges of an element differed by 0.01 e in the median, and by about 0.3 e at most, in perchlorates, where our DFT code's match a calculation with all the electrons."}, "notes": ["Sites are numbered by element in the order of the structure's list, and are given only where an element's atoms differ by 0.05 e or more.", "A Bader charge is not an oxidation state: in a salt it's usually smaller, and in an alloy it also counts how the atoms share the space.", "Our own script averages the atoms' charges, and gives any maximum of the density on a bond between two like atoms of a non-metal or metalloid to those atoms.", "Electrons between the atoms, as in an electride, count as an atom's unless the density has a maximum there."], "values": {"mean_charges_e": {"Ca": 1.34, "La": 0.8, "Mg": -0.33}, "charges_of_unlike_sites_e": {"Mg1": 0.34, "Mg2": -1.38, "Mg3": -0.09}, "mean_basin_volumes_Å3": {"Ca": 18.6, "La": 31.9, "Mg": 27.6}}, "structure": {"cell": {"a": 6.158, "c": 30.2}, "sites": [["Ca", "3a", 0, 0, 0], ["La", "6c", 0, 0, 0.147], ["Mg", "3b", 0, 0, 0.5], ["Mg", "6c", 0, 0, 0.3343], ["Mg", "18h", 0.1658, 0.8342, 0.2504]], "relaxed_in": "r²SCAN", "starting_structure": "a calculated one from the Alexandria database"}, "ground_state": {"method": "r²SCAN", "program": "our DFT code", "energy_above_hull_meV_per_atom": 54, "magnetic_order": "none"}, "run_times": {"this_property": ["Our DFT code, r²SCAN single point with Bader charges (12 atoms, 256 k-points): 38 s on 4 vCPUs (AMD EPYC)."]}}